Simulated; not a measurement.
{"formula": "Ge5Te4S", "space_group": "Imm2", "property": "surface energy and band edges", "of": {"face": "(0 1 0)", "termination": "GeTe, with Te at 2.92 Å beneath it as cut"}, "method": {"name": "r²SCAN+rVV10 on a slab, with HSE06 for the band edges that are marked so", "program": "dft", "known_error": "In our tests on ten faces, ionisation energies were on average 0.4 eV off in HSE06 and 0.8 in r²SCAN, and up to 1.1 and 1.7 too low (MgO), and seven faces' affinities 0.3 and 0.4 eV off on average, and up to 0.9 and 1.2; the surface energy is untested."}, "notes": ["The cut breaks 11.3 Ge–Te (3.00 Å) bonds per nm², for the two new faces together.", "The slab is bare and stoichiometric. A learned potential (PET-OMat) chose its cut and starting positions, from which r²SCAN+rVV10 relaxed it, with its middle held. A reconstruction may have been missed.", "The values leave out spin–orbit coupling."], "caution": "The crystal's structure or ground state is in some doubt; see the notes after the results.", "structure": {"cell": {"a": 4.07, "b": 29.217, "c": 4.345}, "sites": [["Ge", "2a", 0, 0, 0], ["Ge", "4d", 0, 0.2, 0.0633], ["Ge", "4d", 0, 0.4055, 0.0676], ["Te", "4d", 0, 0.099, 0.1328], ["Te", "4d", 0, 0.3021, 0.1307], ["S", "2b", 0, 0.5, 0.1501]], "relaxed_in": "r²SCAN+rVV10", "starting_structure": "a calculated one from the Alexandria database", "slab": {"atoms": 20, "thickness_A": 29.2, "surface_cell": {"a": 4.07, "b": 4.34, "gamma": 90.0}}}, "values": {"surface_energy_J_per_m2": 0.33, "ionisation_energy_eV": 4.23, "electron_affinity_eV": 3.9, "ionisation_energy_hse06_eV": 4.27, "electron_affinity_hse06_eV": 3.72, "gap_at_face_eV": 0.32, "tensile_surface_stress_averaged_over_directions_N_per_m": -0.3, "outer_atoms_move_out_from_slab_middle_A": {"Te": 0.08, "Ge": -0.12}}, "ground_state": {"method": "r²SCAN+rVV10", "program": "dft", "energy_above_hull_meV_per_atom": 73, "magnetic_order": "none"}, "notes_on_the_results": {"notes": ["Another cut of this face gives 0.23 J/m², as the mean of its two sides.", "Another cut of this face gives 0.31 J/m², as the mean of its two sides.", "The remaining notes are on the crystal's structure and ground state.", "In r²SCAN+rVV10, a gap as narrow as this crystal's is often half the real one, or less."]}, "run_times": {"this_property": ["The learned potential PET-OMat, first guess at the structure, which DFT may not use (10 atoms): 8 s on 4 vCPUs (Intel Xeon).", "The learned potential PET-OMat, screening and relaxations of candidate slabs, 5 runs (at most 128 atoms): from 59 s (1 face) to 4.4 min (14 faces) on 16 vCPUs (AMD EPYC), summing to 11 min.", "r²SCAN+rVV10 single point, 25 runs: from 11 s (10 atoms, 119 k-points) to 8.2 min (120 atoms, 20 k-points, cell with vacuum) on 16 vCPUs (AMD EPYC), summing to 42 min.", "r²SCAN+rVV10 single point, 5 runs (10 atoms): from 10 s (16 k-points, cell with vacuum) to 33 s (120 k-points) on 4 vCPUs (AMD EPYC), summing to 86 s.", "r²SCAN+rVV10 single point, 6 runs: from 12 s (10 atoms, 49 k-points, cell with vacuum) to 1.9 min (10 atoms, 120 k-points) on 4 vCPUs, summing to 5.7 min.", "r²SCAN+rVV10 relaxation in a fixed cell, 2 runs (10 atoms, 36 k-points, cell with vacuum): 27 s (8 steps) and 44 s (6 steps) on 4 vCPUs.", "r²SCAN+rVV10 relaxation in a fixed cell, 6 runs (cell with vacuum): from 12 s (10 atoms, 36 k-points, 6 steps) to 2.1 min (90 atoms, 6 k-points, 8 steps) on 16 vCPUs (AMD EPYC), summing to 4.8 min.", "r²SCAN+rVV10 single point with band energies, 4 runs (cell with vacuum): from 29 s (20 atoms, 49 k-points, bands at 39 k-points) to 3.4 min (90 atoms, 7 k-points, bands at 15 k-points) on 16 vCPUs (AMD EPYC), summing to 4.9 min.", "r²SCAN+rVV10 single point with band energies (10 atoms, 81 k-points, bands at 1 k-point): 13 s on 4 vCPUs (AMD EPYC).", "HSE06 single point with band energies (10 atoms, 81 k-points, bands at 6 k-points): 3.6 min on 16 vCPUs (Intel Xeon).", "HSE06 single point, 4 runs (cell with vacuum): from 18 s (10 atoms, 16 k-points) to 4.4 min (60 atoms, 4 k-points) on 16 vCPUs (AMD EPYC), summing to 5.5 min.", "Together these used 20 vCPU-hours.", "These runs were for 10 cuts of its faces together."]}}